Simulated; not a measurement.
{"formula": "AcSF", "space_group": "P4/nmm", "property": "point defect", "of": {"defect": "O on F's site"}, "method": {"name": "r²SCAN supercell at one k-point, searched from several starting structures in PBEsol, relaxed in VASP, given its energies by single points in our DFT code, corrected for its size, and set against HSE06's band edges", "program": "VASP 6.6.1 for the supercells' structures, with our DFT code for their energies, our DFT code for the band edges and the permittivity, and pydefect 0.10.1 for the correction", "known_error": "Twenty-four acceptors' levels were 0.26 eV from measured ones on average, and mostly too deep; formation energies were 0.5 eV off for Schottky and Frenkel pairs, nearly all in halides, and a like calculation of neutral oxygen vacancies was 0.8 eV off. All those tests but the oxygen vacancies' had VASP's energies for the supercells, and not our DFT code's. The cells weren't relaxed again in our DFT code, which would usually change the energies only slightly."}, "notes": ["Charges from +1 to −1 were calculated, in a supercell of 48 atoms whose images lie 11.0 Å apart. There, at one mean-value k-point, away from Γ, VASP relaxed nine defect structures with PBEsol, and then, with r²SCAN, the best at each charge that the defect held. A relaxation stops, often at its first step in the second functional, once it is predicted to gain under 4 meV more in the first or 8 meV in the second, and that gain is counted. One that runs out of steps may have up to 50 meV left. The size correction (after Kumagai and Oba) uses a static permittivity of 15.4 to 15.9 by axis.", "The remaining notes are on the crystal's structure and ground state.", "The gap in r²SCAN is typically 20 to 30% too narrow, by our tests."], "caution": "Some of these results are doubtful; see the notes after them.", "structure": {"origin_choice": 2, "cell": {"a": 4.218, "c": 7.1}, "sites": [["Ac", "2c", 0.25, 0.25, 0.2299], ["S", "2c", 0.25, 0.25, 0.6566], ["F", "2a", 0.75, 0.25, 0]], "relaxed_in": "r²SCAN", "starting_structure": "a guess, made by putting other elements into another crystal's structure, and relaxing or resizing it with learned potentials"}, "values": {"host_band_gap_eV": 2.92, "stable_charges": [1, -1], "transition_levels": [{"charges": "+1/-1", "above_valence_band_eV": 0.77, "below_conduction_band_eV": 2.15}], "formation_energy_with_fermi_level_at_valence_band_top_eV": {"+1": null, "-1": 1.61}, "formation_energy_with_fermi_level_in_mid_gap_eV": 0.15, "growth_for_these_energies": {"favours_the_defect": "most", "chemical_potentials_from_elements_at_0_K_eV": {"O": -2.37, "F": -4.24}, "in_equilibrium_with": ["solid AcS₂ (structure by analogy)", "solid Ac₂O₂(SO₄) (structure by analogy)", "solid Ac₂OS₂ (structure by analogy)"]}}, "ground_state": {"method": "r²SCAN", "program": "our DFT code", "energy_above_hull_meV_per_atom": 0, "magnetic_order": "none"}, "notes_on_the_results": {"notes": ["Aligned by the mean electrostatic potential, HSE06's valence-band top lies 0.46 eV below r²SCAN's, and its conduction-band bottom 0.05 eV above r²SCAN's, whose gap is 2.41 eV with the supercell's settings. These values leave out spin–orbit coupling, which narrows the ground state's gap by 0.07 eV. Unless it is said below, a deep level stays put while those edges move, so its depth changes by that edge's shift.", "The formation energies and levels are from single points in our DFT code with r²SCAN, at the same k-point, on the structures that VASP relaxed: the perfect cell's and the defect's at charges of +1 and −1, and also as the trapped hole distorts it. The elements' energies are our DFT code's too, as the chemical potentials are. The structures, the spins, the orbitals that decide which states count and the relaxation that follows a capture are VASP's. So are r²SCAN's own gap and band edges above.", "The level (+1/−1) takes more than one electron at once (negative U), and there the charge 0 lies 0.17 eV higher with its hole self-trapped (and its self-interaction taken out).", "At a charge of −1, it has 4 Ac at 2.51 Å, 4 F at 3.03 Å and 4 S at 3.27 Å, where F had 4 Ac at 2.67 Å, 4 F at 2.98 Å and 4 S at 3.22 Å. At a charge of +1, it has 2 S at 1.71 to 3.39 Å, 3 Ac at 2.55 to 2.72 Å and 2 F at 2.68 Å, where F had 4 Ac at 2.67 Å, 4 F at 2.98 Å and 4 S at 3.22 Å (of which 1 Ac is now 4.09 Å away, 2 S are now 3.86 Å away and 2 F are now 3.87 Å away), and lies 1.3 Å off the site.", "The following capture's numbers are only for information, and aren't settled, since one of its two states is never stable. At a charge of 0 the defect can capture an electron from the conduction-band bottom, which frees 2.32 eV. The atoms then move, by 4.0 amu^½ Å in mass-weighted distance, and give 0.87 eV to phonons, so the emission peaks at 1.45 eV. Of that relaxation, 0.32 eV is the correction for the cell's size, mostly for the ions' polarisation beyond it. The motion and its forces are only those within the cell. By the forces that set off that motion, the phonons' mean energy is 24 meV, and so the Huang–Rhys factor is 36. That makes the band 0.34 eV wide at half its height in the cold, and 0.52 eV at 300 K. The two states' parabolas cross 0.60 eV up, which is the classical barrier to capture without light. Any error in HSE06's gap passes into these energies. This capture is at the level (0/−1), 0.59 eV above the valence-band top and 2.32 eV below the conduction-band bottom. That isn't among the levels above, since the state at a charge of 0 misses being stable by 0.17 eV where it comes nearest. In that state the hole traps itself. It is shared by two S, which close from 3.70 to 3.25 Å and hold 36% of its orbital each.", "With the Fermi level at the valence-band top, the formation energy is 1.02 eV at a charge of 0. By these runs that charge is never stable.", "F₂ and O₂ are taken as no richer than at 1000 K and 1 bar, and all else is at 0 K. With the Fermi level less than 1.31 eV below the conduction-band bottom its energy is below zero, so it would form until it had pushed the Fermi level back.", "Only the nearest neighbours are listed, so longer bonds may be left out. HSE06 often makes so wide a gap too narrow, by a few tenths of an eV or, in the widest, by over 2 eV, so levels may lie further from one edge or both than is given, and one just inside the true gap may be missed. The edges' error also passes into the formation energies of charged states, and of those with a shallow or localised carrier.", "With two or more holes, this defect may have a lower structure than the search found, since the atoms around it can then bond or move in more ways than were tried. So the values that this is likeliest to change aren't given, and the others are for the structures that were found."]}, "run_times": {"this_property": ["Our DFT code, r²SCAN single point, 5 runs: from 4 s (6 atoms, 64 k-points) to 71 s (48 atoms, 1 k-point, charged cell) on 4 vCPUs (Intel Xeon), summing to 4.2 min.", "Our DFT code, HSE06 single point with band energies (6 atoms, 64 k-points, bands at 1 k-point): 24 s on 16 vCPUs (AMD EPYC).", "Our DFT code, r²SCAN single point with band energies, 2 runs (6 atoms, 144 k-points): 7 s (bands at 4 k-points) and 11 s (bands at 18 k-points) on 4 vCPUs (Intel Xeon).", "Our DFT code, r²SCAN DFPT Γ-point phonons, permittivity and Born charges with their ground state (6 atoms, 128 k-points, 128-point k-mesh for the field's response in a reduced basis, 864-point k-mesh for the sum of the electric susceptibility): 65 s on 16 vCPUs (Intel Xeon).", "pydefect, finite-size charge corrections, 13 runs: 2 to 4 s each on 4 vCPUs, summing to 31 s.", "Its runs, timed or not, include those on the perfect crystal, and any on an element, but not those behind its hull of competing phases."]}}